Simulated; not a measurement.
{"formula": "EuCrO3", "space_group": "Pnma", "property": "orbital make-up of the electronic states", "method": {"name": "r²SCAN+U (U = 1 eV on Cr), with Löwdin's projections of the states", "program": "our DFT code", "known_error": "In our tests on eleven compounds of Cr to Ni, VASP's U, which acts on other orbitals than our DFT code's, gave the d states 1 to 9 points more of the valence edge, in one made the lowest empty state another band's, and moved the d states' centre up by up to 0.4 eV and the anion's p down by up to 0.6 in the five where those were compared, while another choice of orbitals often changes a share by 10 to 60% of itself."}, "notes": ["Our DFT code projects the states on free atoms' orbitals, made orthogonal by Löwdin's method, and our own script averages over energy, so counts and shares are approximate.", "A shell's centre is the mean energy of the middle 80% of its filled states, over all its element's atoms, and its marks are the means around their 10% and 90% points. Its count includes its share of the bonds, so a formally empty shell has one too.", "What a shell has below the lowest energy that is counted, as in the 2s bands of N, O and F, is left out, so its count can be short.", "Energies are from the Fermi level, and states are counted down to −12 eV. A shell may have gaps between its marks, so its centre is a mean and needn't be a level. Weight in a distant band can pull a mark far out, and the centre too.", "The U lowers the filled states of the shell that it acts on and raises the empty ones, so these figures depend on its size.", "Densities of states are of both spins, and are converged to about 5%, except beside narrow peaks and in dips. Those at the Fermi level are averaged over about 0.1 eV, so beside a steep edge they take in its tail.", "The rest of the states lies in shells that aren't named, such as most elements' outer s, or in no orbital, as between the atoms. Most metals' empty p shells aren't projected on, so their neighbours' counts and shares take in part of that weight.", "The d shell of Eu is wide enough to take in part of the neighbours' states, so its weight in the filled states and at the Fermi level can be too high.", "These states are calculated without spin–orbit coupling, which would split Eu 4f.", "The remaining notes are on the crystal's structure and ground state.", "r²SCAN can make the volume of a compound of divalent Eu 5% too small. It also binds trivalent Eu too weakly, by about 0.6 eV for each Eu atom beyond its usual error, in our test against measurement.", "r²SCAN+U can choose the wrong magnetic order, or give one to a crystal that really has none."], "caution": "The crystal's structure or ground state is in some doubt; see the notes after the results.", "values": {"filled_shells": {"Eu 5d": {"electrons_per_atom": 1.1, "centre_eV": -3.82, "lower_mark_eV": -5.5, "upper_mark_eV": -1.4}, "Eu 4f": {"electrons_per_atom": 6.3, "centre_eV": -1.18, "lower_mark_eV": -2.0, "upper_mark_eV": -0.6}, "Cr 3d": {"electrons_per_atom": 4.1, "centre_eV": -2.53, "lower_mark_eV": -5.1, "upper_mark_eV": -0.3}, "O 2p": {"electrons_per_atom": 4.9, "centre_eV": -3.37, "lower_mark_eV": -5.2, "upper_mark_eV": -1.3}}, "states_at_the_fermi_level_per_eV_per_atom": 0.41, "mean_states_per_eV_per_atom_in_ranges_from_the_fermi_level": {"−1.5 to 0 eV": 1.05, "−0.3 to 0 eV": 0.7, "0 to 0.3 eV": 0.66, "0 to 1.5 eV": 0.13}, "shares_at_the_fermi_level_percent": {"Eu 4f": 57, "O 2p": 21, "Cr 3d": 19, "Eu 5d": 1, "the rest": 2}, "states_at_the_fermi_level_per_eV_per_atom_of_its_element": {"Eu 5d": 0.027, "Eu 4f": 1.16, "Cr 3d": 0.39, "O 2p": 0.14}}, "structure": {"cell": {"a": 5.429, "b": 7.678, "c": 5.376}, "sites": [["Eu", "4c", 0.0394, 0.25, 0.496], ["Cr", "4a", 0, 0, 0], ["O", "4c", 0.4822, 0.25, 0.5751], ["O", "8d", 0.2006, 0.5377, 0.6999]], "relaxed_in": "r²SCAN+U (U = 1 eV on Cr)", "starting_structure": "a calculated one from the Materials Project"}, "ground_state": {"method": "r²SCAN+U", "program": "our DFT code", "energy_above_hull_meV_per_atom": 0, "magnetic_order": "ferrimagnetic", "kind_of_order_is_decided_in_this_method": false}, "notes_on_the_results": {"notes": ["Within 1.5 eV of the Fermi level the density of states, per eV and atom and averaged over about 0.1 eV, is highest (1.97) at −0.85 eV. It stays above half of that from −0.97 to −0.23 eV. Within 1.5 eV of the Fermi level it is lowest (0.000) at the upper end of that range.", "The remaining notes are on the crystal's structure and ground state.", "Its Eu has a moment of about 6 μB, which marks it as trivalent, or nearly so. The real trivalent ion has no moment in its ground state, since its orbital moment, which is left out here, cancels its spin. r²SCAN+U also puts its one empty majority-spin 4f level at or just above the Fermi level, which closes any real gap or makes it far too narrow.", "The magnetic order is undecided, since the lowest states are too close to rank with confidence.", "In its magnetic order, a distortion shifts atoms by up to 0.01 Å, which is averaged out in the structure that is given.", "The electrons with a U may settle in several states, and this is the lowest that a search found in this cell.", "r²SCAN puts europium's filled 4f states too high, which often closes a gap, and then makes its magnetic order unreliable. In that functional the crystal's electrons nearly fill whole bands, so the real one may well be a semiconductor."]}, "run_times": {"this_property": ["Our DFT code, r²SCAN+U single point with density of states (20 atoms, 245 k-points, 1,296-point k-mesh for the density of states, spin-polarised): 4.7 min on 16 vCPUs (AMD EPYC)."]}}